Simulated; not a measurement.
{"material": "amorphous Si₆₉Zr₁₈Al₁₃ oxynitride with 58% N", "nominal_atomic_percent": {"Al": 5.2, "N": 34.8, "O": 25.2, "Si": 27.6, "Zr": 7.2}, "how_its_cells_were_made": "The learned potential PET-MAD-S 1.6 cooled 6 melts of about 98 atoms (starting temperature 3700 to 4300 K) at 82 to 95 K/ps, with its pressure corrected to DFT's, to 45% of their starting temperature, and then to 300 K in a few ps. VASP, in r²SCAN+rVV10 without spin, then relaxed each glass's atoms and volume at 0 K. Springs kept the hot anions from pairing. So fast a quench leaves more disorder than a real glass has, and the composition may really crystallise or unmix.", "cell": "Number 3 of 6. One cell's values scatter about the glass's.", "atoms_in_the_cell": {"Al": 5, "N": 35, "O": 25, "Si": 28, "Zr": 7}, "structure": {"method": "A learned potential's quench, last relaxed in r²SCAN+rVV10 by our DFT code.", "cubic_cell_side_angstrom": 10.63, "positions_angstrom": {"Al": [[6.05, 1.61, 7.54], [2.0, 10.04, 2.92], [2.53, 8.79, 0.1], [1.16, 6.38, 1.47], [7.69, 10.51, 5.05]], "N": [[6.78, 10.23, 3.44], [9.29, 9.96, 2.27], [0.02, 7.57, 2.29], [9.57, 8.53, 10.55], [9.48, 5.52, 3.8], [8.42, 3.09, 3.84], [9.99, 7.48, 8.06], [8.56, 6.5, 6.39], [2.1, 8.58, 6.55], [5.14, 3.2, 7.85], [8.51, 1.74, 0.87], [7.57, 4.14, 6.21], [10.45, 4.76, 7.36], [1.96, 0.15, 8.28], [3.7, 2.11, 10.38], [1.78, 2.85, 8.41], [5.19, 7.9, 3.23], [10.39, 7.96, 5.08], [3.1, 7.34, 1.18], [10.07, 3.51, 9.83], [6.7, 5.25, 2.82], [6.1, 3.88, 10.62], [7.97, 7.75, 3.35], [10.42, 2.06, 7.12], [5.91, 1.05, 0.2], [4.93, 0.35, 8.2], [8.46, 4.88, 1.15], [1.47, 8.38, 9.34], [7.6, 2.02, 8.69], [2.44, 1.27, 5.97], [7.21, 1.35, 6.08], [2.3, 8.39, 3.77], [1.31, 9.8, 1.18], [6.13, 5.96, 7.79], [0.25, 6.09, 10.48]], "O": [[3.53, 10.18, 10.44], [3.87, 9.82, 2.53], [4.67, 10.2, 5.0], [10.42, 0.94, 9.63], [7.97, 10.39, 9.51], [5.16, 8.45, 7.15], [1.13, 0.83, 3.58], [10.37, 9.7, 7.29], [1.72, 6.07, 5.03], [0.52, 1.95, 1.2], [7.12, 8.99, 0.98], [8.55, 5.49, 9.18], [3.32, 2.03, 3.59], [4.5, 7.58, 9.48], [5.66, 2.92, 4.62], [1.25, 3.44, 4.54], [3.66, 4.54, 4.03], [5.01, 3.05, 2.12], [8.19, 9.37, 6.36], [1.63, 5.09, 2.49], [5.74, 6.35, 0.69], [6.17, 6.4, 5.1], [3.49, 5.25, 10.18], [9.25, 0.58, 4.66], [7.08, 8.05, 9.13]], "Si": [[9.45, 8.25, 6.55], [6.5, 6.81, 3.58], [7.94, 8.89, 10.2], [2.06, 4.85, 4.01], [5.19, 2.56, 0.61], [7.5, 1.21, 10.24], [2.01, 1.89, 4.52], [7.78, 9.23, 2.47], [8.34, 4.62, 2.91], [9.93, 2.08, 0.08], [9.38, 5.98, 7.79], [4.46, 3.18, 3.61], [1.27, 9.25, 7.87], [6.68, 5.08, 1.1], [0.02, 7.58, 9.62], [1.5, 7.77, 5.16], [7.19, 2.82, 5.14], [4.25, 6.56, 0.08], [10.37, 9.0, 1.4], [1.51, 1.5, 7.31], [3.58, 8.05, 2.72], [0.15, 3.37, 8.26], [4.61, 0.6, 9.81], [9.64, 7.24, 3.64], [5.73, 7.53, 8.33], [6.99, 5.8, 6.33], [5.22, 9.65, 3.6], [9.56, 5.01, 10.46]], "Zr": [[8.95, 0.69, 7.54], [1.76, 0.9, 10.35], [3.83, 9.92, 6.75], [9.65, 4.36, 5.47], [3.56, 3.68, 8.96], [6.78, 4.07, 8.62], [9.62, 1.27, 2.89]]}}, "density": {"method": "The volume that VASP's r²SCAN+rVV10 gave after the learned potential's quench.", "known_error": "It was 4% from the measured density (root mean square) in 45 oxide glasses and dense films.", "g_per_cm3": 3.39}, "thermal_conductivity": {"method": "Calculated by the harmonic theory of Allen and Feldman, in r²SCAN+rVV10 without spin, by our plane-wave PAW DFT code. That relaxed the cell's atoms again at its volume, to 0.003 eV/Å, and found its force constants by perturbation theory, at 500 eV and Γ. They were interpolated to 4×4×4 wavevectors, with the long-ranged forces of the Born charges. A mode's diffusivity sums its couplings to the others by the heat flux, and we gave that sum's delta function a Gaussian's standard deviation of 1.6 meV, which is four spacings of the lower half of the modes. The modes have Bose–Einstein statistics, and the structure is frozen at every temperature. Anharmonicity, the long free paths of sound waves, any electrons' heat and a film's interfaces are left out.", "known_error": "It usually reads low, and it failed its check on films. For about 55 bulk oxide glasses at room temperature, it gave a median 0.8 of the measured value, and 0.65 to 1.1 for eight in ten. About a quarter of those were measured as diffusivities, which we multiplied by our own heat capacities. For 19 oxide and nitride films the median was 0.8 too, but that range was 0.5 to 1.6, and it predicted the changes between one laboratory's films no better than assuming none. In–Zn and In–Ga–Zn oxides read 0.45 to 0.75, and no oxide of Hf or Zr could be checked. Other temperatures are nearly unchecked, and the cold values can be much lower still, as Si₃N₄'s was at 100 K.", "cautions": ["Some of these results are doubtful; see the notes after them."], "at_300_k_w_per_m_k": 0.99, "along_x_y_and_z_at_300_k_w_per_m_k": [0.931, 0.991, 1.05], "by_temperature_w_per_m_k": {"100 K": 0.411, "150 K": 0.62, "200 K": 0.78, "250 K": 0.9, "300 K": 0.99, "400 K": 1.11, "500 K": 1.19, "600 K": 1.24}, "notes_on_the_results": {"cautions": ["In this cell, halving or doubling the Gaussian changes the value at 100 K by 10%."]}}, "dielectric_response": {"method": "Perturbation theory in r²SCAN+rVV10 by our DFT code, on a shifted 2×2×2 mesh, with the ions' part from the harmonic modes at Γ. One soft mode can dominate that part in a cell.", "known_error": "These weren't themselves checked against measurements. In 356 oxide cells both constants were a median 2% above those of a method in VASP, whose static constant erred by about 25% against measured oxides. That one was 1.6 to 1.8 times too high for five of nine films with much La or Zr, and only 0.4 to 0.6 of the four highest measured constants, those of Nb₂O₅, SrTa₂O₆, LaLuO₃ and a bismuth borate.", "electronic_dielectric_constant": 3.88, "static_dielectric_constant": 9.76, "mean_born_charges_e": {"Al": 2.7, "N": -2.46, "O": -2.07, "Si": 3.3, "Zr": 4.58}}, "run_times": ["r²SCAN+rVV10 relaxation, perturbation theory with a field and Allen–Feldman sums in our DFT code (100 atoms): 386 s on 16 vCPUs (AMD EPYC)."]}